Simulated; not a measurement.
{"formula": "PbBi2S4", "space_group": "Pnma", "property": "relaxed structure and ground state", "method": {"name": "B3LYP", "program": "dft", "in_general": "The crystal is relaxed with density functional theory in a plane-wave PAW code, using B3LYP, a hybrid functional that was fitted to molecules, with a fifth of exact exchange, with spin. DFT starts from a learned potential's guess (PET-MAD or PET-OMat) where that lies near the starting structure, and from the starting structure too where the guess goes far. A few collinear magnetic orders are tried wherever a moment survives, and the relaxation keeps the starting symmetry unless such an order lowers it. All this is at 0 K, for perfectly ordered crystals, without zero-point energy, spin–orbit coupling, a Hubbard U or long-range dispersion forces. Here r²SCAN relaxes each crystal first and searches its magnetic orders. B3LYP then relaxes it again on a coarser k-mesh, and its energy is corrected to the usual mesh by the change that r²SCAN shows between the two. In HSE06, where we tested it, that leaves an error of about 2 meV per atom in an insulator, and up to 20 in a metal. Where both functionals give a crystal no moments and a gap of over 0.15 eV, and r²SCAN shows that the coarser mesh displaces its structure, that is corrected in the same way.", "caveats": ["Spin–orbit coupling, which is left out, may narrow this gap. In our tests on 266 insulators with bismuth, pooled over methods from PBE and r²SCAN to hybrids and G₀W₀, it took 0.45 eV off the gap in the median, and up to 1.7."]}, "values": {"volume_Å3_per_atom": 28.72, "density_g_per_cm3": 6.22, "formation_energy_eV_per_atom": -0.423, "band_gap_eV": 2.08, "least_direct_gap_eV": 2.2, "magnetic_order": "none"}, "structure": {"cell": {"a": 12.909, "b": 4.101, "c": 15.191}, "sites": [["Pb", "4c", 0.2182, 0.25, 0.1821], ["Bi", "4c", 0.0735, 0.25, 0.9018], ["Bi", "4c", 0.0552, 0.25, 0.3884], ["S", "4c", 0.0043, 0.25, 0.212], ["S", "4c", 0.0774, 0.25, 0.5828], ["S", "4c", 0.2807, 0.25, 0.8133], ["S", "4c", 0.3769, 0.25, 0.5235]], "relaxed_in": "B3LYP", "starting_structure": "a measured one from the Crystallography Open Database", "before_relaxation": {"space_group": "Pnma", "cell": {"a": 11.802, "b": 4.076, "c": 14.569}, "sites": [["Pb", "4c", 0.2467, 0.25, 0.1526], ["Bi", "4c", 0.0681, 0.25, 0.8906], ["Bi", "4c", 0.1019, 0.25, 0.4053], ["S", "4c", 0.0174, 0.25, 0.2117], ["S", "4c", 0.0532, 0.25, 0.5931], ["S", "4c", 0.2587, 0.25, 0.7972], ["S", "4c", 0.3356, 0.25, 0.5161]]}}, "measured": ["The calculation began from the structure of COD 9010916 (Olsen et al., Physics and Chemistry of Minerals, 2007, doi:10.1007/s00269-007-0163-9)."], "notes_on_the_results": {"notes": ["Relaxed PbBi₂S₄: space group Pnma, 28 atoms in the primitive cell, 28.72 Å³ per atom, 6.22 g/cm³", "Neighbours: Pb has 5 S (1 at 2.80, 2 at 2.86 and 2 at 3.39 Å) [2 more S at 3.67 Å]. Bi1 has 6 S at 2.78 to 2.99 Å [BiS₆ octahedron, angles 86 to 95°]. Bi2 has 6 S at 2.71 to 3.16 Å [BiS₆ octahedron, uneven bonds, angles 79 to 107°]. S1 has 3 Bi (1 at 2.76 and 2 at 2.86 Å) and 1 Pb at 2.80 Å. S2 has 3 Bi (2 at 2.71 and 1 at 2.97 Å). S3 has 2 Pb at 2.86 Å and 3 Bi (1 at 2.99 and 2 at 3.16 Å). S4 has 3 Bi (1 at 2.78 and 2 at 2.83 Å) and 2 Pb at 3.39 Å. The shortest Pb–Bi distance is 3.77 Å.", "DFT ends in this structure both from the starting structure and from a learned potential's guess. Those two relaxations were in r²SCAN, from whose result B3LYP went on.", "Formation energy: −0.423 eV per atom, from fcc Pb (space group Fm-3m), rhombohedral Bi (space group R-3m) and orthorhombic S₈ (space group Fddd).", "Magnetism: no moments.", "r²SCAN had relaxed the crystal to 26.08 Å³ per atom.", "Band gap (B3LYP): 2.08 eV, indirect, from a point near k = (0, 0.42, 0) to the zone-boundary point k = (0, 0, 0.5). The least direct gap is 2.20 eV, at the zone-boundary point k = (0, 0, 0.5). Spin–orbit coupling, which is left out, may narrow this gap. In our tests on 266 insulators with bismuth, pooled over methods from PBE and r²SCAN to hybrids and G₀W₀, it took 0.45 eV off the gap in the median, and up to 1.7. On this structure r²SCAN's gap is 1.36 eV, and its least direct gap is 1.52 eV. Here k is in the reciprocal axes of the conventional cell."]}, "run_times": {"this_calculation": ["The learned potential PET-MAD, first guess at the structure, which DFT may not use (28 atoms): 10 s on 4 vCPUs (AMD EPYC).", "r²SCAN single point, 3 runs (28 atoms): from 15 s (10 k-points) to 98 s (12 k-points, spin-polarised) on 4 vCPUs, summing to 3.4 min.", "r²SCAN single point, 2 runs (28 atoms): 12 s (81 k-points) and 19 s (64 k-points) on 16 vCPUs (AMD EPYC).", "r²SCAN relaxation, 2 runs (28 atoms, 12 k-points): 20 s (9 steps) and 36 s (11 steps) on 16 vCPUs (AMD EPYC).", "B3LYP relaxation (28 atoms, 10 k-points, 11 steps): 96 s on 32 vCPUs (AMD EPYC).", "r²SCAN single point with band energies, 3 runs (28 atoms, 12 k-points): from 6 s (bands at 7 k-points) to 18 s (bands at 11 k-points) on 16 vCPUs, summing to 41 s.", "B3LYP single point with band energies (28 atoms, 10 k-points, bands at 3 k-points): 52 s on 32 vCPUs (Intel Xeon).", "Together these used 2.1 vCPU-hours."]}}